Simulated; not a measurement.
{"formula": "Na2ZrF6", "space_group": "P2_1/c", "property": "Bader charges", "method": {"name": "r²SCAN, with Bader's analysis of the density", "program": "our DFT code", "known_error": "In our tests on over 100 crystals, our DFT code's and VASP's mean charges of an element differed by 0.01 e in the median, and by about 0.3 e at most, in perchlorates, where our DFT code's match a calculation with all the electrons."}, "notes": ["A Bader charge is not an oxidation state: in a salt it's usually smaller, and in an alloy it also counts how the atoms share the space.", "Our own script averages the atoms' charges, and gives any maximum of the density on a bond between two like atoms of a non-metal or metalloid to those atoms.", "The remaining notes are on the crystal's structure and ground state.", "The gap of a halide in r²SCAN is typically 25 to 35% too narrow, by our tests."], "values": {"mean_charges_e": {"Na": 0.91, "Zr": 2.87, "F": -0.78}, "mean_basin_volumes_Å3": {"Na": 8.1, "Zr": 9.8, "F": 15.3}}, "structure": {"cell": {"a": 5.542, "b": 5.359, "c": 15.991, "beta": 94.87}, "sites": [["Na", "4e", 0.1733, -0.0075, 0.0922], ["Na", "4e", 0.2536, 0.5292, 0.2518], ["Zr", "4e", 0.3238, 0.0462, 0.4013], ["F", "4e", 0.0656, 0.2142, 0.3186], ["F", "4e", 0.1091, 0.7417, 0.8631], ["F", "4e", 0.1498, 0.2318, 0.9776], ["F", "4e", 0.3712, 0.6775, 0.0128], ["F", "4e", 0.4308, 0.1876, 0.6468], ["F", "4e", 0.4817, 0.7162, 0.6681]], "relaxed_in": "r²SCAN", "starting_structure": "a measured one from the Crystallography Open Database"}, "ground_state": {"method": "r²SCAN", "program": "our DFT code", "energy_above_hull_meV_per_atom": 1, "magnetic_order": "none"}, "run_times": {"this_property": ["Our DFT code, r²SCAN single point with Bader charges (36 atoms, 100 k-points): 18 s on 16 vCPUs (AMD EPYC)."]}}